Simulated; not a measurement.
{"molecule": "HfCl2(NH2)", "what": "How amidodichlorohafnium ionises, takes up an electron and breaks into ions, in the gas", "formula": "H2Cl2HfN", "ligands": {"NH2": "amido"}, "about": "Each species is calculated as one molecule in vacuum, in its lowest form found. Molecules are chosen to fill series, and some have never been made.", "series": ["The ions of MCl2(NH2), in the gas", "The ions of Hf(NH2)X2, in the gas", "The ions of HfCl2X, in the gas", "The ions of HfClₙ(NH2), in the gas", "The ions of HfCl₃₋ₙ(NH2)ₙ, in the gas", "The ions of HfCl2(NH2)ₙ, in the gas", "Ions by the loss of Cl from MCl2(NH2), in the gas", "Ions by the loss of X from Hf(NH2)X2, in the gas", "Ions by the loss of Cl from HfCl2X, in the gas", "Ions by the loss of Cl from HfClₙ(NH2), in the gas", "Ions by the loss of Cl from HfCl₃₋ₙ(NH2)ₙ, in the gas", "Ions by the loss of Cl from HfCl2(NH2)ₙ, in the gas", "Ions by the loss of NH2 from MCl2(NH2), in the gas", "Ions by the loss of NH2 from Hf(NH2)X2, in the gas", "Ions by the loss of X from HfCl2X, in the gas", "Ions by the loss of NH2 from HfClₙ(NH2), in the gas", "Ions by the loss of NH2 from HfCl₃₋ₙ(NH2)ₙ, in the gas"], "method": {"program": "PySCF 2.15.1, with density fitting. Our own code converges most of its orbitals, by direct minimisation, moves the atoms, and does some of its sums in a faster order.", "structures": "Relaxed in ωB97X-D3(BJ) and def2-TZVP (def2-SVP on C and H past 12 atoms), with core potentials beyond Kr, and with diffuse s and p functions for an anion. Differences of its forces gave the harmonic vibrations. Hirshfeld's charges and spins rest on spherical, spin-restricted Hartree–Fock atoms in their ground configurations, with fractional fillings.", "search": "A neutral's shapes, conformers and spins were searched with the learned potential OrbMol-v2, and then with DFT. Each ion was relaxed in its likely spins, first in def2-SVP, from the neutral's structure, from forms that the potential proposed and, with up to 8 atoms, from stretched and bent ones. It's the lowest form that any start reached, even if its bonds changed. Other isomers weren't searched for, and may lie lower.", "energies": "Differences of single points on those structures, with all electrons and scalar relativity (X2C), in x2c-TZVPPall with diffuse s, p and d functions (on H, x2c-TZVPall with a diffuse s). Each electronic state is the lowest found in ωB97X-D3(BJ), and the other methods start from it. Open shells are unrestricted, and so is a singlet where that was found to lower it. The main method is ωB97M-V, whose VV10 term is added after convergence, and B2GP-PLYP is a double hybrid. Each species has the spin that is lowest in ωB97M-V, unless all three other functionals put another lower. PBE0, and r²SCAN more so, tend to spread a hole or an extra electron too widely, which makes such ions too stable. An anion counts only if it holds its electron, in ωB97M-V and at its own structure, since the energy of one that doesn't depends on the basis.", "CCSD(T)": "On BHandHLYP's determinant of the same state, in x2c-QZVPPall with diffuse s to f functions (on H, x2c-TZVPPall with diffuse s and p). The empty orbitals are cut to the natural ones with fillings over about 10⁻⁴, and MP2 adds the rest. The valence is correlated, with the outer core of groups 1 to 12 and the filled d shell of groups 13 and 14. It isn't extrapolated to a complete basis.", "shared_terms": "Every method's value includes the same spin–orbit shift, from two-component X2C with Boettger's screening, in a split-valence basis, with 30% exact and 70% non-collinear Slater exchange, whose spin part is scaled where a transition metal's spin would otherwise change. In tests that scaling itself lowered a state by up to 0.14 eV (2% of an ionisation energy), and which states had it isn't recorded. The shift can also miss much of a degenerate level's lowering, which matters most in small radicals of heavy metals. Adiabatic values and thresholds are for 0 K, with the same unscaled zero-point energies. Vertical ones have none. An affinity is positive where the anion lies below the neutral.", "neutrals_whose_search_was_refined_in_PBE0-D3(BJ)_in_dft": ["HfCl2(NH2)", "HfCl2", "NH2"]}, "checks_against_measurements": ["On 24 measured vertical ionisation energies of transition metals' compounds (d⁰ and d¹⁰ halides and oxides, metallocenes and two carbonyls), ωB97M-V is off by a mean of 0.22 eV (2.3%), which passes the limit of 5% that was set beforehand, as do its trends. It had no case like this one, so this counts as unchecked.", "On 23 measured adiabatic ionisation energies of transition metals' compounds (small oxides, carbonyls, Cp compounds and three monofluorides), ωB97M-V is off by a mean of 0.22 eV (2.9%), which passes the limit of 5% that was set beforehand, as do its trends. It had no case like this one, so this counts as unchecked.", "On 36 measured adiabatic electron affinities of transition metals' compounds (mostly oxides and carbonyls, with only two halides), ωB97M-V is off by a mean of 0.20 eV (9.8%), which passes the limit of 12% that was set beforehand, as do its trends. It had no case like this one, so this counts as unchecked.", "On 14 measured vertical detachment energies (two thirds of them of metal halides' closed-shell anions), ωB97M-V is off by a mean of 0.13 eV (2.7%), but that is too few to judge. It gave no value for 1 more. Its mean signed error is -2.0%, and its largest is 0.22 eV. Its differences between related molecules are 17% off, and 5 of the 5 that are clearly not zero have the right sign. The other methods' mean errors are PBE0-D3(BJ) 11.1% on 14, r²SCAN-D4 15.0% on 14, B2GP-PLYP-D3(BJ) 5.4% on 14, CCSD(T) 1.2% on 14.", "On 16 measured thresholds of dissociative ionisation (of halomethanes, three hydrides and three carbonyls), ωB97M-V is off by a mean of 0.25 eV (2.1%), which passes the limit of 3% that was set beforehand, as do its trends. It had no case like this one, so this counts as unchecked.", "Vertical affinities and the other thresholds have no check of their own."], "check_of_the_search": "120 of these molecules, of up to 25 atoms, were drawn at random and calculated again from other starts, with twice the search. Of 63 main-group ones, 59 kept their ionisation energies and adiabatic affinity within 0.05 eV (about 0.5% of an ionisation energy), and in 1 a value changed by over 0.2 eV or only one search found the ion. Of 57 with a transition metal, 54 kept their ionisation energies and adiabatic affinity within 0.05 eV (about 0.5% of an ionisation energy), and in none a value changed by over 0.2 eV or only one search found the ion.", "check_in_a_second_code": "Psi4 1.11 repeated ωB97M-V's single points for 56 small molecules drawn at random, from its own first guess and with no search for the electronic state. Of 99 adiabatic ionisation energies and affinities, 88 agree within 0.02 eV (about 0.2% of an ionisation energy, or 1% of an affinity), and 9 differ by over 0.1 eV. In 8 of those Psi4's total energies are the higher, as they would be if it stopped in a higher state. The median difference is 0.3 meV. ", "doubts": ["Some of these results are doubtful; see the notes after them."], "ionisation": {"vertical_ionisation_energy": {"eV": {"ωB97M-V": 7.3, "PBE0-D3(BJ)": 7.34, "r²SCAN-D4": 7.39, "B2GP-PLYP-D3(BJ)": 7.28, "CCSD(T)": 7.29}, "agreement": "They agree on its sign, and span 0.11 eV (2% of ωB97M-V's).", "of_which_eV": {"spin–orbit": 0.01}}, "adiabatic_ionisation_energy": {"eV": {"ωB97M-V": 7.09, "PBE0-D3(BJ)": 7.08, "r²SCAN-D4": 7.12, "B2GP-PLYP-D3(BJ)": 7.08, "CCSD(T)": 7.12}, "agreement": "They agree on its sign, and span 0.04 eV (1% of ωB97M-V's).", "of_which_eV": {"zero-point": 0.03, "spin–orbit": -0.02}}, "the_ion's_relaxation_from_the_neutral's_structure_in_ωB97M-V_eV": -0.22, "the_orbital_that_is_emptied_in_ωB97M-V": {"percent_on": {"Hf 5d": 60, "Hf 6s": 33, "beyond the free atoms' filled and partly filled shells": 7}, "rms_radius_Å": 1.6, "without_that_electron_it_is_a": "singlet"}}, "attachment": {"vertical_electron_affinity": {"eV": {"ωB97M-V": 0.81, "PBE0-D3(BJ)": 0.73, "r²SCAN-D4": 0.64, "B2GP-PLYP-D3(BJ)": 0.86, "CCSD(T)": 0.95}, "agreement": "They agree on its sign, and span 0.31 eV (38% of ωB97M-V's).", "of_which_eV": {"spin–orbit": 0.01}}, "adiabatic_electron_affinity": {"eV": {"ωB97M-V": 0.94, "PBE0-D3(BJ)": 0.82, "r²SCAN-D4": 0.74, "B2GP-PLYP-D3(BJ)": 0.98, "CCSD(T)": 1.09}, "agreement": "They agree on its sign, and span 0.35 eV (37% of ωB97M-V's).", "of_which_eV": {"zero-point": 0.04, "spin–orbit": 0.01}}, "anion's_vertical_detachment_energy": {"eV": {"ωB97M-V": 1.15, "PBE0-D3(BJ)": 1.06, "r²SCAN-D4": 0.99, "B2GP-PLYP-D3(BJ)": 1.19, "CCSD(T)": 1.29}, "agreement": "They agree on its sign, and span 0.30 eV (26% of ωB97M-V's).", "of_which_eV": {"spin–orbit": 0.01}}, "the_ion's_relaxation_from_the_neutral's_structure_in_ωB97M-V_eV": -0.09, "the_extra_electron's_orbital_in_the_relaxed_anion_in_ωB97M-V": {"percent_on": {"Hf 5d": 49, "Hf 6s": 42, "beyond the free atoms' filled and partly filled shells": 6}, "rms_radius_Å": 2.1, "without_that_electron_it_is_a": "doublet"}}, "breaking": {"a_threshold_is": "The least energy that an electron has to bring, for two parts at rest in their lowest forms. An ion can appear later than that, since no barrier or rate of breaking is calculated, and attachment happens only at the molecule's resonances, which aren't calculated either. A negative threshold means that the step gives out energy. To break a bond into neutrals or an ion pair, an electron usually has to excite the molecule first, which can take several eV more than the energy given. Only the breaks that are listed were calculated, and another, such as one within a ligand or the loss of H2 or HX, may need less.", "breaks": [{"parts": [{"species": "HfCl(NH2)", "name": "amidochlorohafnium", "spins": {"HfCl(NH2)": "singlet", "HfCl(NH2)⁺": "doublet", "HfCl(NH2)⁻": "doublet"}, "in_ωB97M-V_eV": {"adiabatic ionisation energy": 6.99, "adiabatic electron affinity": 0.65}}, {"species": "Cl", "name": "chlorine atom", "spins": {"Cl": "doublet", "Cl⁺": "triplet", "Cl⁻": "singlet"}, "in_ωB97M-V_eV": {"adiabatic ionisation energy": 12.99, "adiabatic electron affinity": 3.59}}], "thresholds": [{"bond dissociation energy at 0 K": "HfCl2(NH2) → HfCl(NH2) + Cl", "eV": {"ωB97M-V": 5.14, "PBE0-D3(BJ)": 5.3, "r²SCAN-D4": 5.5, "B2GP-PLYP-D3(BJ)": 5.22, "CCSD(T)": 5.06}, "agreement": "They agree on its sign, and span 0.44 eV (9% of ωB97M-V's).", "of_which_eV": {"zero-point": -0.05, "spin–orbit": -0.08}}, {"dissociative ionisation": "e⁻ + HfCl2(NH2) → HfCl(NH2)⁺ + Cl + 2 e⁻", "eV": {"ωB97M-V": 12.13, "PBE0-D3(BJ)": 12.05, "r²SCAN-D4": 12.19, "B2GP-PLYP-D3(BJ)": 12.08, "CCSD(T)": 12.14}, "agreement": "They agree on its sign, and span 0.14 eV (1% of ωB97M-V's).", "of_which_eV": {"zero-point": -0.03, "spin–orbit": -0.05}, "dissociation_energy_of_HfCl2(NH2)⁺_into_these_in_ωB97M-V_eV": 5.04}, {"dissociative ionisation": "e⁻ + HfCl2(NH2) → HfCl(NH2) + Cl⁺ + 2 e⁻", "eV": {"ωB97M-V": 18.12, "PBE0-D3(BJ)": 18.27, "r²SCAN-D4": 18.53, "B2GP-PLYP-D3(BJ)": 18.1, "CCSD(T)": 17.96}, "agreement": "They agree on its sign, and span 0.57 eV (3% of ωB97M-V's).", "of_which_eV": {"zero-point": -0.05, "spin–orbit": -0.05}, "dissociation_energy_of_HfCl2(NH2)⁺_into_these_in_ωB97M-V_eV": 11.03}, {"dissociative attachment": "e⁻ + HfCl2(NH2) → HfCl(NH2)⁻ + Cl", "eV": {"ωB97M-V": 4.49, "PBE0-D3(BJ)": 4.6, "r²SCAN-D4": 4.8, "B2GP-PLYP-D3(BJ)": 4.52, "CCSD(T)": 4.39}, "agreement": "They agree on its sign, and span 0.41 eV (9% of ωB97M-V's).", "of_which_eV": {"zero-point": -0.09, "spin–orbit": -0.12}, "dissociation_energy_of_HfCl2(NH2)⁻_into_these_in_ωB97M-V_eV": 5.43}, {"dissociative attachment": "e⁻ + HfCl2(NH2) → HfCl(NH2) + Cl⁻", "eV": {"ωB97M-V": 1.55, "PBE0-D3(BJ)": 1.78, "r²SCAN-D4": 1.93, "B2GP-PLYP-D3(BJ)": 1.71, "CCSD(T)": 1.54}, "agreement": "They agree on its sign, and span 0.39 eV (25% of ωB97M-V's).", "of_which_eV": {"zero-point": -0.05, "spin–orbit": -0.04}, "dissociation_energy_of_HfCl2(NH2)⁻_into_these_in_ωB97M-V_eV": 2.49}, {"ion pair": "e⁻ + HfCl2(NH2) → HfCl(NH2)⁺ + Cl⁻ + e⁻", "eV": {"ωB97M-V": 8.55, "PBE0-D3(BJ)": 8.53, "r²SCAN-D4": 8.62, "B2GP-PLYP-D3(BJ)": 8.57, "CCSD(T)": 8.62}, "agreement": "They agree on its sign, and span 0.09 eV (1% of ωB97M-V's).", "of_which_eV": {"zero-point": -0.03, "spin–orbit": -0.01}}]}, {"parts": [{"species": "HfCl2", "name": "hafnium dichloride", "spins": {"HfCl2": "singlet", "HfCl2⁺": "doublet", "HfCl2⁻": "doublet"}, "in_ωB97M-V_eV": {"adiabatic ionisation energy": 7.66, "adiabatic electron affinity": 1.25}}, {"species": "NH2", "name": "amino radical", "spins": {"NH2": "doublet", "NH2⁺": "triplet", "NH2⁻": "singlet"}, "in_ωB97M-V_eV": {"adiabatic ionisation energy": 11.11, "adiabatic electron affinity": 0.67}}], "thresholds": [{"bond dissociation energy at 0 K": "HfCl2(NH2) → HfCl2 + NH2", "eV": {"ωB97M-V": 4.42, "PBE0-D3(BJ)": 4.57, "r²SCAN-D4": 4.65, "B2GP-PLYP-D3(BJ)": 4.57, "CCSD(T)": 4.48}, "agreement": "They agree on its sign, and span 0.23 eV (5% of ωB97M-V's).", "of_which_eV": {"zero-point": -0.15, "spin–orbit": -0.02}}, {"dissociative ionisation": "e⁻ + HfCl2(NH2) → HfCl2⁺ + NH2 + 2 e⁻", "eV": {"ωB97M-V": 12.08, "PBE0-D3(BJ)": 11.97, "r²SCAN-D4": 11.99, "B2GP-PLYP-D3(BJ)": 12.03, "CCSD(T)": 12.09}, "agreement": "They agree on its sign, and span 0.12 eV (1% of ωB97M-V's).", "of_which_eV": {"zero-point": -0.14, "spin–orbit": 0.02}, "dissociation_energy_of_HfCl2(NH2)⁺_into_these_in_ωB97M-V_eV": 5.0}, {"dissociative ionisation": "e⁻ + HfCl2(NH2) → HfCl2 + NH2⁺ + 2 e⁻", "eV": {"ωB97M-V": 15.53, "PBE0-D3(BJ)": 15.66, "r²SCAN-D4": 15.73, "B2GP-PLYP-D3(BJ)": 15.65, "CCSD(T)": 15.61}, "agreement": "They agree on its sign, and span 0.20 eV (1% of ωB97M-V's).", "of_which_eV": {"zero-point": -0.22, "spin–orbit": -0.02}, "dissociation_energy_of_HfCl2(NH2)⁺_into_these_in_ωB97M-V_eV": 8.44}, {"dissociative attachment": "e⁻ + HfCl2(NH2) → HfCl2⁻ + NH2", "eV": {"ωB97M-V": 3.17, "PBE0-D3(BJ)": 3.29, "r²SCAN-D4": 3.41, "B2GP-PLYP-D3(BJ)": 3.22, "CCSD(T)": 3.13}, "agreement": "They agree on its sign, and span 0.28 eV (9% of ωB97M-V's).", "of_which_eV": {"zero-point": -0.16, "spin–orbit": -0.07}, "dissociation_energy_of_HfCl2(NH2)⁻_into_these_in_ωB97M-V_eV": 4.11}, {"dissociative attachment": "e⁻ + HfCl2(NH2) → HfCl2 + NH2⁻", "eV": {"ωB97M-V": 3.75, "PBE0-D3(BJ)": 4.03, "r²SCAN-D4": 4.11, "B2GP-PLYP-D3(BJ)": 3.92, "CCSD(T)": 3.76}, "agreement": "They agree on its sign, and span 0.36 eV (10% of ωB97M-V's).", "of_which_eV": {"zero-point": -0.16, "spin–orbit": -0.02}, "dissociation_energy_of_HfCl2(NH2)⁻_into_these_in_ωB97M-V_eV": 4.69}, {"ion pair": "e⁻ + HfCl2(NH2) → HfCl2⁺ + NH2⁻ + e⁻", "eV": {"ωB97M-V": 11.41, "PBE0-D3(BJ)": 11.43, "r²SCAN-D4": 11.46, "B2GP-PLYP-D3(BJ)": 11.39, "CCSD(T)": 11.37}, "agreement": "They agree on its sign, and span 0.09 eV (1% of ωB97M-V's).", "of_which_eV": {"zero-point": -0.15, "spin–orbit": 0.02}}]}], "notes": ["In ωB97M-V the lowest dissociative ionisation here is e⁻ + HfCl2(NH2) → HfCl2⁺ + NH2 + 2 e⁻, at 12.08 eV. It's the lowest in the other methods too.", "In ωB97M-V the lowest dissociative attachment here is e⁻ + HfCl2(NH2) → HfCl(NH2) + Cl⁻, at 1.55 eV. It's the lowest in the other methods too."]}, "structures": [{"species": "HfCl2(NH2)", "spin": "doublet", "⟨S²⟩_in_ωB97M-V": 0.75, "in_ωB97X-D3(BJ)": {"parts": [{"part": "Hf", "count": 1, "Hirshfeld_charge_e": 0.58, "Hirshfeld_spin": 0.95}, {"part": "Cl", "count": 2, "distances_Å": {"Hf–Cl": 2.347}, "Hirshfeld_charge_e": -0.22, "Hirshfeld_spin": 0.02}, {"part": "NH2", "count": 1, "distances_Å": {"Hf–N": 2.009}, "Hirshfeld_charge_e": -0.13, "Hirshfeld_spin": 0.01}], "angles_degrees": {"Cl–Hf–Cl": [128], "Cl–Hf–N": [116]}, "zero_point_energy_eV": 0.724, "harmonic_wavenumbers_cm⁻¹": "55 75 115 245 368 379 508 528 644 1554 3558 3647", "atoms_Å": "Hf 0.000 0.000 0.000; Cl -0.685 2.192 0.485; Cl 1.575 -0.705 -1.592; N -0.868 -1.450 1.086; H -0.683 -2.443 1.005; H -1.564 -1.312 1.809"}}, {"species": "HfCl2(NH2)⁺", "spin": "singlet", "spins_relaxed": ["singlet", "triplet"], "starts_relaxed": {"by the learned potential": 44, "by DFT": 9}, "in_ωB97X-D3(BJ)": {"parts": [{"part": "Hf", "count": 1, "Hirshfeld_charge_e": 1.11}, {"part": "Cl", "count": 2, "distances_Å": {"Hf–Cl": 2.274}, "Hirshfeld_charge_e": -0.06}, {"part": "NH2", "count": 1, "distances_Å": {"Hf–N": 1.954}, "Hirshfeld_charge_e": 0.02}], "angles_degrees": {"Cl–Hf–Cl": [118], "Cl–Hf–N": [110]}, "zero_point_energy_eV": 0.757, "harmonic_wavenumbers_cm⁻¹": "72 103 149 381 433 440 556 699 720 1552 3509 3593", "atoms_Å": "Hf 0.000 0.000 0.000; Cl -0.235 2.015 1.027; Cl 1.929 -0.389 -1.139; N -0.327 -1.445 1.274; H 0.091 -2.372 1.233; H -0.825 -1.354 2.156"}}, {"species": "HfCl2(NH2)⁻", "spin": "singlet", "spins_relaxed": ["singlet", "triplet"], "starts_relaxed": {"by the learned potential": 44, "by DFT": 14}, "in_ωB97X-D3(BJ)": {"parts": [{"part": "Hf", "count": 1, "Hirshfeld_charge_e": 0.01}, {"part": "Cl", "count": 2, "distances_Å": {"Hf–Cl": 2.41}, "Hirshfeld_charge_e": -0.36}, {"part": "NH2", "count": 1, "distances_Å": {"Hf–N": 2.043}, "Hirshfeld_charge_e": -0.29}], "angles_degrees": {"Cl–Hf–Cl": [125], "Cl–Hf–N": [118]}, "zero_point_energy_eV": 0.68, "harmonic_wavenumbers_cm⁻¹": "57 70 111 195 310 322 332 346 575 1491 3532 3634", "atoms_Å": "Hf 0.000 0.000 0.000; Cl -1.491 -1.834 0.470; Cl -0.604 1.961 -1.264; N 1.901 -0.102 0.742; H 2.189 0.262 1.643; H 2.687 -0.518 0.256"}}], "notes_on_the_results": {"doubts": ["In the reference determinant of CCSD(T), HfCl2 is a mixture of spins (⟨S²⟩ is 0.51, against 0.00 for a pure singlet), which makes CCSD(T) and B2GP-PLYP-D3(BJ) less sure."]}, "run_times": ["ωB97X-D3(BJ) relaxations of a neutral species, with its vibrations, and its single points in four functionals and with spin–orbit coupling, and its ions at that structure, its Hartree–Fock orbitals and its dipole in small fields, in PySCF, 5 runs (1 to 6 atoms): 20 to 793 s each on 4 vCPUs (AMD EPYC).", "CCSD(T) in a quadruple-zeta basis, in PySCF, 6 runs (6 atoms): 124 to 637 s each on 16 vCPUs (AMD EPYC).", "search over the ions' shapes, conformers and spins, with the learned potential OrbMol-v2, 4 runs (3 to 6 atoms): 16 to 32 s each on 4 vCPUs (AMD EPYC).", "ωB97X-D3(BJ) relaxations of a cation, with its vibrations, and its single points in four functionals and with spin–orbit coupling, in PySCF, 5 runs (1 to 6 atoms): 14 to 550 s each on 4 vCPUs (AMD EPYC, Intel Xeon).", "ωB97X-D3(BJ) relaxations of an anion, with its vibrations, and its single points in four functionals and with spin–orbit coupling, in PySCF, 5 runs (1 to 6 atoms): 13 to 1,151 s each on 4 vCPUs (AMD EPYC).", "search over shapes, conformers and spins, with the learned potential OrbMol-v2 (5 atoms): 18 s on 4 vCPUs (AMD EPYC).", "CCSD(T) in a quadruple-zeta basis, in PySCF, 6 runs (3 to 5 atoms): 225 to 742 s each on 8 vCPUs (AMD EPYC, Intel Xeon).", "CCSD(T) in a quadruple-zeta basis, in PySCF, 6 runs (1 to 3 atoms): 6 to 10 s each on 4 vCPUs (AMD EPYC)."]}